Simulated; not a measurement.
{"fragment": "CH3N(CH)CH2CH2N(CH2)CH3", "formula": "C6H13N2", "face": "CoAl(110)", "about": "Part of a network of reactions for the thermal atomic layer deposition of CoAl on itself. The slab was cut from the crystal at rev-vdW-DF2's lattice (a = 2.839 Å), and is 6.2 Å thick, with its lowest 50% of atoms held and Al and Co outermost. It's the face that NiAl and RhAl have lowest in rev-vdW-DF2, and its surface energy is 5% above that of CoAl's own lowest, (210), at the middle of the film's range of chemical potentials. In rev-vdW-DF2's tests of this slab with Cl, CO and an adatom, a finer k-mesh than the energies' moved an energy of adsorption by up to 0.02 eV (0.8%), a wider cell (where the site was the same) by 0.006 eV (0.3%), and more held layers by 0.04 eV (1.9%), where the percentages are of those energies' mean size. The clean slab has no moment in rev-vdW-DF2, but r²SCAN+rVV10 has a magnetic state that is 41 meV an atom lower, which isn't used.", "method": "Plane-wave PAW DFT. rev-vdW-DF2 made the structures and vibrations, from starts that learned potentials proposed, and r²SCAN+rVV10, optB88-vdW and RPBE are single points on those structures. optB88-vdW is close kin to rev-vdW-DF2, so their agreement shows little, and RPBE has no dispersion, so it binds large fragments too weakly. A star marks what is adsorbed. Each fragment is alone in its cell on a clean face, where a film that grows is crowded and rough. Energies are electronic, with no zero-point energy unless they say so. The slab is Al32Co32, with its lowest 32 atoms held, in a cell of 0.91 nm² by 25 Å, with a dipole correction. Its k-mesh is 2×2 shifted for structures and 3×3 shifted for energies, which are extrapolated from a Gaussian smearing of 0.2 eV. Each energy had a search for lower electronic states. rev-vdW-DF2's also tested for a magnet, and the other methods have spin only where it found one. Free molecules and solids were relaxed in rev-vdW-DF2 too, in cells and meshes of their own, and each method has one cutoff for them and the slab. Atoms count as bonded within 1.22 times the sum of their covalent radii plus 0.1 Å, and hollows of different stacking aren't told apart. Wavenumbers are with the slab held still, so by the reduced mass the stretch of a bond to one of its atoms is too low, by up to about half where that atom is much the lighter.", "search": "The learned potential PET-MAD relaxed 112 starts, which were made by docking it at random sites. It then tried 96 changes to the lowest. Another learned potential relaxed 144 more starts. DFT relaxed 5 of the proposed structures.", "known_errors": ["Against 9 binding energies of H, O and small molecules on Ru, Rh and Ir, derived from measurements, the mean absolute error was 0.33 eV (29% of the mean size) in rev-vdW-DF2, 0.49 (43%) in r²SCAN+rVV10, 0.33 (29%) in optB88-vdW and 0.29 (25%) in RPBE. In rev-vdW-DF2, all of them were too strong. RPBE's error is mostly that of NH₃ and two alkanes, which it binds too weakly or not at all. In rev-vdW-DF2, 7 differences between them of over 0.2 eV (0.61 on average) were 25% off, and 100% had the right sign. So rev-vdW-DF2 missed our pass mark (0.2 eV and 25%, with differences under 50% off and 85% right in sign). Trends between faces are barely tested. No measured case had a halogen, a precursor or a large ligand, or was on Mo or a compound.", "A random 75 early fragments were searched again, about three times as hard and from another seed. In rev-vdW-DF2 that found a state over 0.1 eV lower (3% of a mean formation energy) in 6 of them, by at most 0.8 eV. The larger ones among them had had about 50 to 65 starts on PET-MAD, where later ones have 112."], "first_starts_that_became_something_else_on_PET-MAD": {"CH3N(C)CH2CH2N(CH2)CH3* + H*": 26, "cyclo[CH2CH2N(CH3)CH2CHN(CH3)]*": 4, "cyclo[CH2CH2N(CH2)(CH3)CHN(CH3)]*": 2, "CH3N(CH)CH2CH2N(CH)CH3* + H*": 2}, "formation_energy_eV": {"reaction": "6 CH4(g) + 2 NH3(g) → CH3N(CH)CH2CH2N(CH2)CH3* + 8.5 H2(g)", "rev-vdW-DF2": 5.47, "r²SCAN+rVV10": 5.98, "optB88-vdW": 5.57, "RPBE": 8.78, "range": "3.31 eV, 51% of their mean size (0.51 eV without RPBE)", "signs": "agree"}, "in_rev-vdW-DF2": {"bonded": "C to 1 Al and 2 Co (×2); N to 1 Co; N to 1 Al; H to 1 Co", "bonds_to_the_slab_Å": {"C1–Co(s)": [1.89, 2.06], "C1–Al(s)": [2.22], "N3–Co(s)": [2.04], "N14–Al(s)": [2.15], "C15–Co(s)": [2.05, 2.15], "C15–Al(s)": [2.42], "H17–Co(s)": [1.7]}, "own_bonds_Å": {"C1–N3": 1.46, "N3–C4": 1.48, "N3–C8": 1.48, "C8–C11": 1.52, "C11–N14": 1.5, "N14–C15": 1.52, "C15–H17": 1.19, "N14–C18": 1.48}, "bader_charge_e": -1.26, "bader_charges_e": {"C1": -0.34, "N3": -0.96, "C4": 0.28, "C8": 0.31, "C11": 0.29, "N14": -1.06, "C15": -0.14, "C18": 0.29}, "work_function_eV": {"clean": 5.0, "with_it": 3.15}, "d_band_centre_of_the_bonded_atoms_when_clean_eV": -0.72, "largest_move_of_a_slab_atom_Å": 0.27, "wavenumbers_cm-1": "104 119 154 158 202 226 252 277 287 296 338 374 416 420 465 467 533 586 607 630 717 744 779 843 903 959 979 986 1043 1067 1098 1116 1127 1145 1161 1228 1243 1279 1288 1321 1356 1389 1392 1412 1423 1426 1442 1448 1452 1504 2088 2726 2846 2878 2885 2897 2910 2917 2974 2988 2998 3021 3031", "poses_and_their_eV_above_it_on_the_structures_mesh": [["C to 1 Al and 2 Co (×2); N to 1 Co; N to 1 Al; H to 1 Co", 0.0], ["C to 1 Al and 2 Co; N to 1 Co; N to 1 Al; C to 1 Co", 0.11], ["C to 1 Al and 2 Co; H to 1 Co; N to 1 Co; C to 1 Co", 0.23]], "structure_Å": "C1 0.00 0.00 1.35; H2 -0.89 0.40 1.91; N3 1.18 0.53 2.03; C4 0.89 1.65 2.95; H5 1.77 2.30 3.03; H6 0.06 2.25 2.55; H7 0.62 1.26 3.95; C8 2.06 -0.46 2.69; H9 1.53 -0.85 3.58; H10 2.20 -1.33 2.03; C11 3.39 0.11 3.17; H12 3.18 0.80 4.01; H13 3.98 -0.72 3.60; N14 4.23 0.85 2.18; C15 5.32 0.00 1.54; H16 6.13 -0.13 2.28; H17 4.87 -1.10 1.56; C18 4.86 1.97 2.91; H19 5.64 2.43 2.28; H20 4.11 2.73 3.17; H21 5.36 1.59 3.82; Al(s) -1.24 1.11 -0.12; Co(s) -0.17 -1.24 -0.07; Co(s) 1.24 0.97 0.04; Al(s) 3.72 1.15 0.12; Co(s) 4.70 -1.21 -0.12; Co(s) 6.18 0.86 -0.11"}, "doubts": ["Some of these results are doubtful; see the notes after them."], "notes_on_the_results": {"doubts": ["In DFT 2 of its 5 starts didn't stay whole, and the lowest of those became CH3N(C)CH2CH2N(CH2)CH3* + H*, so this minimum may be a high and short-lived one, whose energy is no guide to how strongly the face binds it."]}, "run_times": ["a search for a fragment's poses with the learned potential PET-MAD (85 atoms): 584 s on 16 vCPUs (AMD EPYC).", "relaxations with a learned potential, and not DFT (85 atoms): 35 s on one shared H100.", "rev-vdW-DF2 relaxation of a slab, 6 runs (64 to 85 atoms): 17 to 413 s each on 16 vCPUs (AMD EPYC, Intel Xeon).", "rev-vdW-DF2 single point on a slab, with a search for lower electronic states, 3 runs (64 to 85 atoms): 11 to 457 s each on 16 vCPUs (AMD EPYC).", "r²SCAN+rVV10 single point on a slab, with a search for lower electronic states, 2 runs (64 to 85 atoms): 66 to 108 s each on 16 vCPUs (AMD EPYC).", "optB88-vdW single point on a slab, with a search for lower electronic states, 2 runs (64 to 85 atoms): 23 to 33 s each on 16 vCPUs (AMD EPYC).", "RPBE single point on a slab, with a search for lower electronic states, 2 runs (64 to 85 atoms): 18 to 26 s each on 16 vCPUs (AMD EPYC).", "rev-vdW-DF2 force constants of an adsorbate by finite differences in the DFT code, 4 runs (85 atoms): 313 to 677 s each on 16 vCPUs (AMD EPYC, Intel Xeon)."]}